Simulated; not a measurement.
{"formula": "C3H3N5O4", "space_group": "P2_1/c", "property": "spin–orbit splittings at the band edges", "method": {"name": "r²SCAN with spin–orbit coupling", "program": "dft", "known_error": "In our tests on 11 semiconductors with no atom heavier than tellurium, r²SCAN's split-off energies were typically 5% under the measured ones (in Carrier and Wei, arXiv:cond-mat/0403409), while its gaps are usually too narrow, and its spin splittings have had only one test against measurement (Sakano et al., arXiv:1205.3005)."}, "notes": ["The bands, and so the gap, were made self-consistent with spin–orbit coupling, with no atom moved.", "The crystal has an inversion, which with time reversal keeps every level twofold, so no band's spins are split.", "Coordinates of k are in the reciprocal axes of the conventional cell.", "The remaining notes are on the crystal's structure and ground state.", "In a crystal of molecules, the gap in r²SCAN+rVV10 was typically 35 to 45% narrower than by G₀W₀ in our tests."], "caution": "The crystal's structure or ground state is in some doubt; see the notes after the results.", "structure": {"cell": {"a": 6.481, "b": 9.172, "c": 10.543, "beta": 104.36}, "sites": [["C", "4e", 0.0704, 0.2005, 0.4205], ["C", "4e", 0.1287, 0.7473, 0.7585], ["C", "4e", 0.3067, 0.5368, 0.6786], ["H", "4e", 0.2166, 0.7421, 0.8597], ["H", "4e", 0.245, 0.0565, 0.1171], ["H", "4e", 0.3706, 0.5046, 0.78], ["O", "4e", 0.2695, -0.0007, 0.4965], ["O", "4e", 0.3011, 0.1896, 0.6225], ["O", "4e", 0.3648, 0.0084, 0.8688], ["O", "4e", 0.4905, 0.7222, 0.5961], ["N", "4e", 0.0128, 0.1538, 0.296], ["N", "4e", 0.0219, 0.6806, 0.5504], ["N", "4e", 0.1502, 0.6474, 0.6678], ["N", "4e", 0.225, 0.1244, 0.5203], ["N", "4e", 0.494, 0.5956, 0.6309]], "relaxed_in": "r²SCAN+rVV10", "starting_structure": "a measured one from the Crystallography Open Database"}, "values": {"r²SCAN_gap_without_the_coupling_eV": 3.22, "r²SCAN_gap_with_the_coupling_eV": 3.22, "valence_top_at": "near k = (0, 0, 0.17)", "conduction_bottom_at": "near k = (0.5, 0.08, 0)", "valence_spin_splitting_meV": 0, "valence_spin_splitting_coefficient_α_eV_Å": 0, "conduction_spin_splitting_meV": 0, "conduction_spin_splitting_coefficient_α_eV_Å": 0}, "ground_state": {"method": "r²SCAN+rVV10", "program": "dft", "energy_above_hull_meV_per_atom": 630, "magnetic_order": "none"}, "notes_on_the_results": {"notes": ["Without the coupling, neither edge is a threefold level that lies clear of the other bands, so no split-off energy is given.", "The remaining notes are on the crystal's structure and ground state.", "Its volume ends 7% smaller than in the measured structure from which it began. The calculation leaves out thermal and zero-point expansion.", "Another structure of this formula, a measured one (COD 7235786) in space group P-1, made of separate C₆H₂O₈N₉ and NH₄ groups, lies 30 meV per atom below the crystal."]}, "run_times": {"this_property": ["r²SCAN single point, 2 runs (60 atoms): 13 s (20 k-points) and 17 s (60 k-points) on 16 vCPUs (Intel Xeon).", "r²SCAN single point with band energies, 2 runs (60 atoms, 20 k-points): 28 s (bands at 31 k-points) and 44 s (bands at 70 k-points) on 16 vCPUs (Intel Xeon).", "r²SCAN+SOC single point with band energies (60 atoms, 20 k-points, with a search for the band edges over many further k-points): 71 s on 16 vCPUs (Intel Xeon).", "Together these used 46 vCPU-minutes."]}}